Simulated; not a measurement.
{"material": "amorphous Zr₅₀Ti₃₀Bi₂₀ oxide", "nominal_atomic_percent": {"Bi": 6.9, "O": 65.52, "Ti": 10.34, "Zr": 17.24}, "how_its_cells_were_made": "The learned potential PET-MAD-S 1.6 cooled 6 melts of about 98 atoms (starting temperature 3500 to 4300 K) at 78 to 95 K/ps, with its pressure corrected to DFT's, to 45% of their starting temperature, and then to 300 K in a few ps. VASP, in r²SCAN+rVV10 without spin, then relaxed each glass's atoms and volume at 0 K. Springs kept the hot anions from pairing. So fast a quench leaves more disorder than a real glass has, and the composition may really crystallise or unmix.", "cell": "Number 1 of 6. One cell's values scatter about the glass's.", "atoms_in_the_cell": {"Bi": 6, "O": 63, "Ti": 10, "Zr": 17}, "structure": {"method": "A learned potential's quench, last relaxed in r²SCAN+rVV10 by our DFT code.", "cubic_cell_side_angstrom": 10.659, "positions_angstrom": {"Bi": [[7.37, 0.11, 6.63], [3.29, 1.18, 1.07], [10.22, 4.66, 4.78], [4.7, 9.13, 3.96], [2.35, 0.9, 4.88], [9.1, 7.31, 7.03]], "O": [[9.91, 0.16, 8.63], [10.64, 6.57, 5.44], [0.02, 8.43, 9.07], [8.67, 4.66, 6.33], [5.36, 4.66, 5.87], [4.02, 1.86, 9.56], [3.48, 8.55, 2.02], [10.44, 2.9, 8.93], [1.1, 7.63, 3.5], [3.55, 3.55, 7.51], [6.41, 3.59, 8.14], [4.13, 7.39, 6.18], [8.43, 2.02, 7.86], [7.17, 0.69, 3.06], [2.74, 5.75, 2.26], [3.71, 1.04, 6.53], [2.78, 7.32, 10.57], [4.05, 2.92, 4.6], [1.45, 1.0, 2.34], [2.51, 4.98, 9.44], [4.24, 3.67, 2.22], [9.3, 1.99, 5.36], [5.22, 4.11, 10.45], [8.63, 8.71, 5.51], [8.1, 3.14, 10.21], [5.2, 6.77, 0.44], [10.22, 5.45, 9.13], [8.49, 7.67, 0.18], [5.09, 6.23, 8.46], [8.85, 10.19, 1.07], [7.0, 6.82, 6.3], [0.43, 8.6, 6.51], [1.07, 3.19, 6.83], [2.12, 3.17, 0.42], [1.55, 3.51, 3.43], [8.71, 5.95, 3.93], [5.94, 6.55, 3.32], [7.18, 3.5, 3.63], [5.83, 1.55, 1.1], [10.52, 1.44, 0.39], [6.0, 9.16, 1.2], [7.5, 0.56, 10.06], [1.79, 0.95, 8.57], [2.79, 9.39, 4.83], [7.3, 5.61, 1.05], [4.34, 0.52, 3.36], [5.63, 9.6, 6.18], [0.8, 9.18, 1.27], [2.58, 9.2, 7.83], [7.76, 5.74, 9.16], [0.47, 6.64, 0.67], [4.97, 8.99, 9.08], [2.68, 5.54, 5.09], [0.77, 0.28, 6.28], [10.17, 9.97, 3.56], [1.96, 6.51, 7.42], [5.8, 1.03, 7.98], [9.6, 1.92, 2.7], [8.04, 8.15, 2.7], [9.97, 4.46, 1.63], [7.65, 8.84, 8.21], [6.45, 1.71, 5.27], [3.28, 10.12, 10.46]], "Ti": [[0.89, 9.8, 7.86], [3.06, 4.41, 3.68], [1.73, 7.66, 1.79], [6.13, 5.6, 9.96], [9.24, 1.68, 9.8], [10.57, 10.59, 1.96], [8.28, 2.0, 3.89], [7.04, 0.04, 1.3], [4.19, 8.53, 0.21], [6.79, 7.23, 1.81]], "Zr": [[2.04, 2.95, 8.76], [1.21, 6.66, 9.33], [5.7, 7.98, 7.4], [6.14, 2.24, 9.68], [8.88, 9.26, 9.81], [1.94, 7.61, 5.62], [3.72, 5.51, 7.07], [9.25, 5.76, 0.29], [5.46, 2.25, 3.23], [5.13, 2.65, 6.53], [10.39, 1.77, 7.05], [9.6, 8.06, 3.95], [8.5, 4.07, 8.23], [3.84, 0.06, 8.4], [6.89, 5.49, 4.76], [0.48, 2.93, 1.74], [3.48, 4.91, 0.62]]}}, "density": {"method": "The volume that VASP's r²SCAN+rVV10 gave after the learned potential's quench.", "known_error": "It was 4% from the measured density (root mean square) in 45 oxide glasses and dense films.", "g_per_cm3": 5.88}, "thermal_conductivity": {"method": "Calculated by the harmonic theory of Allen and Feldman, in r²SCAN+rVV10 without spin, by our plane-wave PAW DFT code. That relaxed the cell's atoms again at its volume, to 0.003 eV/Å, and found its force constants by perturbation theory, at 500 eV and Γ. They were interpolated to 4×4×4 wavevectors, with the long-ranged forces of the Born charges. A mode's diffusivity sums its couplings to the others by the heat flux, and we gave that sum's delta function a Gaussian's standard deviation of 1.1 meV, which is four spacings of the lower half of the modes. The modes have Bose–Einstein statistics, and the structure is frozen at every temperature. Anharmonicity, the long free paths of sound waves, any electrons' heat and a film's interfaces are left out.", "known_error": "It usually reads low, and it failed its check on films. For about 55 bulk oxide glasses at room temperature, it gave a median 0.8 of the measured value, and 0.65 to 1.1 for eight in ten. About a quarter of those were measured as diffusivities, which we multiplied by our own heat capacities. For 19 oxide and nitride films the median was 0.8 too, but that range was 0.5 to 1.6, and it predicted the changes between one laboratory's films no better than assuming none. In–Zn and In–Ga–Zn oxides read 0.45 to 0.75, and no oxide of Hf or Zr could be checked. Other temperatures are nearly unchecked, and the cold values can be much lower still, as Si₃N₄'s was at 100 K.", "cautions": ["Some of these results are doubtful; see the notes after them."], "at_300_k_w_per_m_k": 0.951, "along_x_y_and_z_at_300_k_w_per_m_k": [0.968, 0.952, 0.932], "by_temperature_w_per_m_k": {"100 K": 0.442, "150 K": 0.637, "200 K": 0.779, "250 K": 0.88, "300 K": 0.951, "400 K": 1.04, "500 K": 1.09, "600 K": 1.12}, "notes_on_the_results": {"cautions": ["In this cell, some interpolated modes away from Γ are imaginary, and are left out."]}}, "dielectric_response": {"method": "Perturbation theory in r²SCAN+rVV10 by our DFT code, on a shifted 2×2×2 mesh, with the ions' part from the harmonic modes at Γ. One soft mode can dominate that part in a cell.", "known_error": "These weren't themselves checked against measurements. In 356 oxide cells both constants were a median 2% above those of a method in VASP, whose static constant erred by about 25% against measured oxides. That one was 1.6 to 1.8 times too high for five of nine films with much La or Zr, and only 0.4 to 0.6 of the four highest measured constants, those of Nb₂O₅, SrTa₂O₆, LaLuO₃ and a bismuth borate.", "electronic_dielectric_constant": 5.25, "static_dielectric_constant": 38.1, "mean_born_charges_e": {"Bi": 4.42, "O": -2.68, "Ti": 5.07, "Zr": 5.39}}, "run_times": ["r²SCAN+rVV10 relaxation, perturbation theory with a field and Allen–Feldman sums in our DFT code (96 atoms): 802 s on 16 vCPUs (Intel Xeon)."]}